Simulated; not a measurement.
{"formula": "CaPd2Al2", "space_group": "P4/nmm", "property": "plasma frequency and Fermi velocity", "method": {"name": "r²SCAN", "program": "The DFT code and BoltzTraP2 26.3.1", "known_error": "In our tests on 28 metals, its plasma frequencies missed the measured ones by 13% in the median and were mostly too high, most of all in the magnets Fe and FeSn, at 1.7 and 2.6 times the measured."}, "notes": ["BoltzTraP2 interpolated the bands from 660 irreducible k-points. The sums over the Fermi surface are at 300 K, without spin–orbit coupling. The plasma frequency is Drude's, unscreened. All electrons are taken to have one mean free path λ, which isn't calculated. Correlations that make electrons heavier are left out."], "values": {"plasma_frequency_eV": 5.31, "rms_fermi_velocity_1e5_m_per_s": 6.56, "resistivity_times_mean_free_path_1e-16_ohm_m2": 12.2, "lowest_plasma_frequency_eV": 4.38, "highest_plasma_frequency_eV": 5.71, "resistivity_times_mean_free_path_along_best_axis_1e-16_ohm_m2": 10.3, "resistivity_times_mean_free_path_along_worst_axis_1e-16_ohm_m2": 19.0}, "structure": {"origin_choice": 2, "cell": {"a": 4.33, "c": 10.07}, "sites": [["Ca", "2c", 0.25, 0.25, 0.2455], ["Pd", "2a", 0.75, 0.25, 0], ["Pd", "2c", 0.25, 0.25, 0.6318], ["Al", "2b", 0.75, 0.25, 0.5], ["Al", "2c", 0.25, 0.25, 0.8777]], "relaxed_in": "r²SCAN", "starting_structure": "a calculated one from the Alexandria database"}, "ground_state": {"method": "r²SCAN", "program": "dft", "energy_above_hull_meV_per_atom": 29, "magnetic_order": "none"}, "notes_on_the_results": {"notes": ["The plasma frequency is 5.71 eV in the ab plane and 4.38 along c, with a root mean square of 5.31. On their own k-mesh, these sums have 0.47 states per eV and atom at the Fermi level.", "The resistivity times λ is 10.3 × 10⁻¹⁶ Ω m² in the ab plane and 19.0 along c, with a harmonic mean of 12.2."]}, "run_times": {"this_property": ["r²SCAN single point with band energies (10 atoms, 256 k-points, bands at 50 k-points): 19 s on 4 vCPUs (AMD EPYC).", "r²SCAN single point with band energies, 6 runs (10 atoms, 256 k-points): from 10 s (bands at 126 k-points) to 22 s (bands at 320 k-points) on 16 vCPUs (AMD EPYC), summing to 87 s.", "BoltzTraP2, band interpolation and Boltzmann transport, 4 runs (10 atoms, 10 bands): from 7 s (50 irreducible k-points) to 11 s (660 irreducible k-points) on 4 vCPUs (Intel Xeon), summing to 35 s.", "Together these used 27 vCPU-minutes."]}}